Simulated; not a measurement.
{"formula": "Ba4MnN4", "space_group": "P-1", "property": "magnetic ground state among collinear orders", "method": {"name": "r²SCAN", "program": "dft", "known_error": "On insulators without a U in our tests, it told rightly whether a magnet has a net moment or is an antiferromagnet in 124 of 135, missed measured ordered moments by 0.4 μB on average, and gave an order to 9 of 22 that really have none. Its competing phases and elements may have used any of our builds. Put on one zero, their energies agreed within 0.13 meV per atom in nine of ten, but about one magnetic run in fifty ended in another state."}, "notes": ["The moments are spins alone, and a site's is that within a sphere whose radius is about 0.4 of its atom's shortest bond.", "A label such as Ba2 counts that element's sites, in the structure's order."], "caution": "Some of these results are doubtful; see the notes after them.", "structure": {"cell": {"a": 6.377, "b": 7.14, "c": 9.307, "alpha": 104.04, "beta": 93.63, "gamma": 96.01}, "sites": [["Ba", "2i", 0.2392, 0.4165, 0.4368], ["Ba", "2i", 0.2368, 0.5173, 0.8933], ["Ba", "2i", 0.2506, 0.1109, 0.0833], ["Ba", "2i", 0.2585, 0.0264, 0.6274], ["Mn", "2i", 0.2034, 0.7768, 0.2617], ["N", "2i", 0.0305, 0.694, 0.3832], ["N", "2i", 0.0432, 0.7837, 0.0968], ["N", "2i", 0.3064, 0.0242, 0.3419], ["N", "2i", 0.3998, 0.6209, 0.2186]], "relaxed_in": "r²SCAN", "starting_structure": "a calculated one from the Alexandria database"}, "values": {"magnetic_order": "antiferromagnetic", "kind_of_order_is_decided_in_this_method": false, "net_moment_μB_per_formula_unit": 0.0, "site_moments_μB": {"Ba2": [0.04, -0.04], "Mn": [1.35, -1.35], "N4": [0.05, -0.05]}, "list_of_orders": [{"order": "the ground state's order (spins opposed in none of the Mn–Mn pairs at 5.72 Å, all at 6.91 Å and half at 7.08 Å)", "energy_meV_per_magnetic_atom": -54}, {"order": "spins opposed in all of the Mn–Mn pairs at 5.72 Å, none at 6.91 Å and half at 7.08 Å", "energy_meV_per_magnetic_atom": -24}, {"order": "spins opposed in all of the Mn–Mn pairs at 5.72 Å, all at 6.91 Å and all at 7.08 Å", "energy_meV_per_magnetic_atom": -16.0}, {"order": "parallel spins", "energy_meV_per_magnetic_atom": 0}]}, "ground_state": {"method": "r²SCAN", "program": "dft", "energy_above_hull_meV_per_atom": 95}, "notes_on_the_results": {"notes": ["By their coarse meshes of k-points, the list's energies can be several meV off.", "The magnetic order is undecided, since the lowest states are too close to rank with confidence. One of them has a net moment of 1.0 μB per formula unit, and the values are for another. Spins are parallel out to 6.38 Å, and opposed in all of the Mn–Mn pairs at 6.95 Å and in half at 7.06 Å. The spins form alternating (0 1 −1) layers, 6.3 Å apart.", "This is the lowest state found from 22 collinear starts. The list's distances and energies, per Mn, are from rougher runs with fewer k-points, on the structure relaxed from parallel spins. With the two compared states relaxed and with the full k-points, this state lies 0.7 meV per Mn below parallel spins. The list leaves out further states, from +4.7 up.", "The list's differences are far larger than the final runs', so its states probably have other fillings of the orbitals, and those differences aren't couplings of the spins.", "Calculated moments can open a gap as narrow as this crystal's in one that is really a metal, as r²SCAN's do in TaSe₂, though a real gap may also be wider."]}}